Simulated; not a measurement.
{"formula": "MgSiO3", "space_group": "Pbca", "property": "point defect", "of": {"defect": "Li on Mg's site", "site": ["Mg", "8c", 0.143, 0.1232, 0.5128]}, "method": {"name": "HSE06 supercell at one k-point, with the atoms held where r²SCAN left them after a search in PBEsol, and corrected for its size", "program": "VASP 6.6.1, with our DFT code for the band gap and the permittivities, and pydefect 0.10.1 for the correction", "known_error": "Only two deep acceptors' levels were checked, which were 0.06 and 0.13 eV deeper than measured; it binds localised holes less deeply than our study in r²SCAN, by up to 2 eV in the widest gaps."}, "notes": ["Only the nearest neighbours are listed, so longer bonds may be left out.", "The remaining notes are on the crystal's structure and ground state.", "The gap in r²SCAN is typically 20 to 30% too narrow, by our tests."], "caution": "Some of these results are doubtful; see the notes after them.", "structure": {"cell": {"a": 5.174, "b": 18.238, "c": 8.811}, "sites": [["Mg", "8c", 0.1359, 0.1241, 0.1543], ["Mg", "8c", 0.143, 0.1232, 0.5128], ["Si", "8c", 0.0497, 0.7284, 0.6582], ["Si", "8c", 0.2004, 0.0265, 0.8373], ["O", "8c", 0.0327, 0.6833, 0.1596], ["O", "8c", 0.0412, 0.6889, 0.4973], ["O", "8c", 0.1062, 0.5525, 0.6939], ["O", "8c", 0.1674, 0.1969, 0.7213], ["O", "8c", 0.1882, 0.5674, 0.9827], ["O", "8c", 0.1987, 0.5623, 0.3402]], "relaxed_in": "r²SCAN", "starting_structure": "a measured one from the Crystallography Open Database"}, "values": {"host_band_gap_eV": 6.76, "stable_charges": [0, -1], "further_charges_may_be_stable": true, "transition_levels": [{"charges": "0/-1", "above_valence_band_eV": 1.03, "below_conduction_band_eV": 5.74}]}, "ground_state": {"method": "r²SCAN", "program": "our DFT code", "energy_above_hull_meV_per_atom": 0, "magnetic_order": "none"}, "notes_on_the_results": {"notes": ["Charges from +1 to −1 were calculated, in a supercell of 160 atoms whose images lie 10.2 Å apart. There, at one mean-value k-point, away from Γ, VASP relaxed seven defect structures with PBEsol, and then, with r²SCAN, the best at each charge that the defect held. A relaxation stops, often at its first step in the second functional, once it is predicted to gain under 4 meV more in the first or 8 meV in the second, and that gain is counted. One that runs out of steps may have up to 50 meV left. The size correction (after Kumagai and Oba) uses a static permittivity of 6.5 to 7.3 by axis. Of two sites it is on the one that is lowest at a charge of −1, by 0.45 eV in PBEsol. Its other charges were started only there, and on another site its levels may differ.", "VASP then ran HSE06 on two of the defect's structures and on the perfect cell, with the atoms held. Those are the states that were stable in r²SCAN or might become so, and the hybrid hasn't tested any other charge. The valence-band top is the perfect cell's highest level, moved by r²SCAN's step from its k-point to the true top, and the gap of 6.8 eV is HSE06's by our DFT code.", "As the Fermi level rises through the gap, the defect's charge goes from 0 to −1. (0/−1) lies 1.03 eV above the valence-band top and 5.74 eV below the conduction-band bottom. No positive state was found to be stable in the gap (but no starting structure put a second hole into the first one's distortion).", "Counting from the valence-band top, the study from r²SCAN's energies, in the same gap, has (0/−1) at 2.05 eV. That study's energy at a charge of 0 isn't plain r²SCAN's, whose self-interaction tends to spread a carrier. The trapped hole's energy is taken from its orbital, as calculated in the same structure without that carrier.", "At a charge of −1, it has 6 O at 2.02 to 2.61 Å, where Mg had 6 O at 1.99 to 2.43 Å. At a charge of 0, with one unpaired electron and 76% of the atoms' spin on one O, it has 5 O at 1.92 to 2.52 Å, where Mg had 6 O at 1.99 to 2.43 Å (of which 1 O is now 2.56 Å away).", "With self-interaction taken out, the study in r²SCAN traps a hole 2.05 eV from the valence-band top, at a charge of 0. Methods can differ by half an eV or more on such a carrier, even on one structure.", "HSE06 often makes so wide a gap too narrow, by a few tenths of an eV or, in the widest, by over 2 eV, so levels may lie further from one edge or both than is given, and one just inside the true gap may be missed.", "Another form of this crystal is 1 meV per atom lower, so this one may be unstable to a distortion that this supercell can't hold."]}, "run_times": {"this_property": ["Our DFT code, r²SCAN single point (80 atoms, 12 k-points): 13 s on 16 vCPUs (AMD EPYC).", "Our DFT code, HSE06 single point (80 atoms, 8 k-points): 2.8 min on 32 vCPUs (AMD EPYC).", "Our DFT code, r²SCAN single point with band energies (80 atoms, 24 k-points, bands at 4 k-points): 19 s on 16 vCPUs (AMD EPYC).", "Our DFT code, r²SCAN DFPT Γ-point phonons, permittivity and Born charges with their ground state (80 atoms, 12 k-points, further k-points of its own for the field's response): 6.1 min on 16 vCPUs (AMD EPYC).", "pydefect, finite-size charge corrections, 17 runs: 2 to 6 s each on 4 vCPUs, summing to 53 s.", "Its runs, timed or not, include those on the perfect crystal, and the semilocal search for the defect's structures."]}}